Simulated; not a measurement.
{"film": "amorphous In–Ga–Zn oxide (In:Ga:Zn = 1:4:1)", "defect": "one H in an oxygen vacancy", "method": "Plane-wave PAW DFT in VASP 6.6.1, with the potentials In_d, Ga_d_GW, Zn, O and H, at 450 eV, in a periodic amorphous cell of about 72 metal atoms, made self-consistent at the one k-point (¼, ¼, ¼). Each run begins with a rough one in PBEsol, which in a charged cell gives a BRMIX warning, as it starts from neutral atoms. Every run is a single point at a structure that r²SCAN relaxed in our DFT code, in a cell that a learned potential had quenched. A defect's structure is a minimum from a search about one site. It needn't be the lowest there, nor its charge the stable one. The cell has one defect for about 100 O, and a uniform background cancels any charge. Its O are matched to the perfect film's by the least movement, which also names any vacant site, and a distance from the defect is from the nearest of that site and its H. r²SCAN and LAK are meta-GGAs, and HSE06 is a screened hybrid. A quadrupole coupling, as NMR sees it, is C_Q = eQV_zz/h, where V_zz is the largest principal value in size of the electric field gradient at the nucleus, with the atoms at rest and no spin. η is that tensor's asymmetry, from 0 to 1, and near 1 the sign of C_Q means little. Q is 2.85783 for ²H, −25.58 for ¹⁷O, 772 for ¹¹⁵In, 107 for ⁷¹Ga and 122 for ⁶⁷Zn, in mb (Pyykkö, Mol. Phys. 116, 1328, 2018), the last good to 8%. The cores are frozen, so their polarisation is left out. The atoms described are any H, any hydroxyl's O, the nearest metal to any H on metal and, where electrons are trapped, the nearby metal or pair of metals whose spheres gain most s electrons in r²SCAN. Beside an H, those must also match the metals that hold the electrons in our DFT code. If that leaves no O or no metal, the most changed one is added, which is that within 4 Å whose 1s level the defect moves most, up or down. In, Ga and Zn count as bonded to O within 2.65, 2.35 and 2.5 Å, and to H within 2.45, 2.2 and 2.25, and H to O within 1.3.", "film's_making": "The film is modelled by 8 cubic, periodic and stoichiometric cells of 174 atoms, with no surface and no hydrogen of their own. A learned potential cooled each from a melt, at 10 K/ps from 1,900 to 700 K, at no pressure. r²SCAN relaxed the cells to zero pressure, though a cube keeps a shear stress of about 1 GPa, and aged them: it put a vacancy (neutral, and +2) or a proton at each O, or a hydride beside each metal atom, relaxed, undid that and relaxed again, and kept any form that was over 0.04 eV lower with no O–O or metal–metal bond. A wider search can still find lower ones. A sputtered or ALD film isn't made so, and its structure may differ.", "known_errors": "Against PySCF's r²SCAN with all electrons in 11 small molecules, the gradients at In, Ga and Zn were on average 10 to 12% too small with the usual potentials, and 2 to 4% with semicore ones, which free the next s and p shells. With either they were about 4% too small at O, and 3% too large at H. In four cells of amorphous InGaZnO₄, semicore potentials raised In's by 10%, Ga's by 9% and Zn's by 4%. No value here is corrected for that. In five defects' cells with the usual potentials, a cutoff of 600 eV or four k-points moved an element's in r²SCAN by under 1% on average. No larger cell was tried, and no second code has repeated a film.", "lab_check": "Against seven measured couplings of Zn, Ga and O in crystalline oxides and hydroxides, r²SCAN's median miss was 20%, which misses our bar of 15%, LAK's 20% and HSE06's 18%. r²SCAN's were 20 to 26% too small at three Ga, 43% at the one Zn, and up to 17% too large at three O. With semicore potentials, which we tried afterwards, its median miss was 18%. We found none at In or H, or in a film.", "series": "Quadrupole couplings: single H atoms in oxygen vacancies in amorphous In–Ga–Zn oxide (In:Ga:Zn = 1:4:1)", "cell": {"name": "cell 7, site 89", "atoms_with_no_defect": "In12 Ga48 Zn12 O102", "side_Å": 12.89, "film's_density_g/cm³": 5.53}, "charge": "−1", "hydrogen_is": "H on metal", "metals_about_the_vacant_site_in_the_perfect_film": "Ga2", "atoms_within_4_Å_of_the_defect_or_described_below,_by_their_numbers_in_this_cell,_xyz_in_Å": "the vacant site: 0.34 0.19 -0.58; H 173: 0.00 0.00 0.00; Ga 30: -0.71 1.34 0.44; O 117: 1.74 0.13 -1.49; Ga 25: 0.42 -1.72 0.73; O 149: -1.44 -2.04 0.05; Zn 61: 1.07 -1.51 -2.36; O 96: -2.49 0.60 -0.29; O 131: 1.97 -0.92 1.41; O 105: 0.88 2.08 1.38; Ga 57: 1.58 1.50 -2.83; O 103: -1.54 1.18 2.15; Zn 70: -2.20 -0.79 -1.74; O 75: -0.45 -1.78 2.43; O 86: 0.89 -2.83 -0.79; Ga 54: 3.39 0.74 -0.88; O 110: -1.15 2.96 -0.43; O 91: -0.97 -2.07 -2.64; Ga 51: -0.83 -0.18 3.22; O 135: 0.82 0.03 -3.87; O 142: 2.63 2.56 -1.54; O 146: -2.02 0.80 -3.05; In 3: 2.41 0.87 2.49; Ga 31: -0.92 -3.35 -1.25; Ga 41: -3.48 0.35 1.24; In 2: 2.18 3.31 0.31; O 80: 3.53 1.61 0.83; O 112: 0.15 2.59 -3.49; Ga 17: -2.12 -2.61 1.85; O 93: 0.71 0.75 3.76; In 7: -2.86 2.27 -1.55; Ga 55: 4.96 0.48 -2.71", "about_this_form": ["A wider search in r²SCAN has since found a lower form at this site and charge.", "Its H is bonded as at charge +1, and metals nearby trap the two further electrons. Except in Ga-rich films with no In, such forms nearly always lie over their site's form at +1 in HSE06, even with the Fermi level at the conduction edge."], "nuclei": [{"nucleus": "²H of atom 173", "is": "an H on metal", "neighbours_(and_how_many_O_each_metal_has)": "Ga at 1.58 Å (4 O), Ga at 1.92 Å (5 O); nearest O at 2.30 and 2.50 Å", "C_Q_MHz": {"r²SCAN": 0.088, "LAK": 0.091, "HSE06": 0.09}, "η": {"r²SCAN": 0.14, "LAK": 0.14, "HSE06": 0.15}}, {"nucleus": "¹⁷O of atom 131", "is": "the most changed O within 4 Å", "neighbours_(and_how_many_O_each_metal_has)": "Ga at 1.87 Å (5 O), Ga at 1.89 Å (5 O), In at 2.14 Å (6 O)", "from_the_defect_Å": 2.59, "in_the_perfect_film": "Ga at 1.88 Å (4 O), Ga at 1.96 Å (5 O), Ga at 2.01 Å (5 O), In at 2.45 Å (6 O)", "moved_from_there_Å": 0.32, "in_the_perfect_film_in_r²SCAN": {"C_Q_MHz": -3.33, "η": 0.86}, "C_Q_MHz": {"r²SCAN": 3.88, "LAK": 3.6, "HSE06": 4.08}, "η": {"r²SCAN": 0.61, "LAK": 0.64, "HSE06": 0.59}}, {"nucleus": "⁷¹Ga of atom 30", "is": "the nearest metal to an H on metal", "neighbours": "O at 1.89, 1.91, 1.99 and 2.06 Å; H at 1.58 Å; nearest metal In at 2.99 Å", "from_the_defect_Å": 1.58, "in_the_perfect_film": "O at 1.85, 1.88, 1.95, 2.03 and 2.06 Å; nearest metal Ga at 3.00 Å", "moved_from_there_Å": 0.14, "in_the_perfect_film_in_r²SCAN": {"C_Q_MHz": -15.5, "η": 0.49}, "C_Q_MHz": {"r²SCAN": -20.0, "LAK": -20.2, "HSE06": -20.5}, "η": {"r²SCAN": 0.1, "LAK": 0.1, "HSE06": 0.1}}, {"nucleus": "⁷¹Ga of atom 55", "is": "a metal with a share of the trapped electrons", "neighbours": "O at 1.93, 1.94 and 1.94 Å; nearest metal Ga at 2.42 Å", "from_the_defect_Å": 5.1, "in_the_perfect_film": "O at 1.88, 1.92, 1.93, 1.97 and 2.15 Å; nearest metal Ga at 2.77 Å", "moved_from_there_Å": 0.33, "s_electrons_gained_in_r²SCAN": 0.15, "in_the_perfect_film_in_r²SCAN": {"C_Q_MHz": -18.9, "η": 0.99}, "C_Q_MHz": {"r²SCAN": -30.6, "LAK": -32.0, "HSE06": -31.9}, "η": {"r²SCAN": 0.97, "LAK": 0.94, "HSE06": 0.96}}, {"nucleus": "⁷¹Ga of atom 54", "is": "a metal with a share of the trapped electrons", "neighbours": "O at 1.86, 1.93 and 2.08 Å; nearest metal Ga at 2.42 Å", "from_the_defect_Å": 3.12, "in_the_perfect_film": "O at 1.80, 1.88, 1.91 and 1.94 Å; nearest metal In at 3.04 Å", "moved_from_there_Å": 1.19, "s_electrons_gained_in_r²SCAN": 0.12, "in_the_perfect_film_in_r²SCAN": {"C_Q_MHz": -24.1, "η": 0.35}, "C_Q_MHz": {"r²SCAN": 35.2, "LAK": 36.1, "HSE06": 36.3}, "η": {"r²SCAN": 0.34, "LAK": 0.39, "HSE06": 0.36}}], "other_atoms_within_4_Å": {"columns": "the atom (and its neighbours), its distance from the defect in Å, C_Q in MHz in the perfect film in r²SCAN, the same here in r²SCAN, LAK and HSE06, and η here in r²SCAN", "rows": ["O 117 (Ga2Zn, was Ga3) 1.68 5.36 4.84 4.66 4.93 0.16", "Ga 25 (5 O and 1 H, was 5 O) 1.92 7.9 28.9 29.1 30.0 0.35", "O 149 (Ga3Zn) 2.50 -1.49 1.98 1.94 2.02 0.69", "Zn 61 (5 O, was 4 O) 2.57 -22.4 23.6 24.1 23.7 0.49", "O 96 (InGa2Zn) 2.57 -2.70 -2.93 -2.80 -3.03 0.18", "O 105 (In3Ga) 2.65 2.40 2.14 2.06 2.23 0.70", "Ga 57 (5 O) 2.89 -31.9 10.2 10.1 10.6 0.73", "O 103 (InGa3, was InGa2) 2.90 -2.63 -2.25 -2.17 -2.30 0.72", "Zn 70 (5 O) 2.91 -8.8 -12.8 -13.2 -13.0 0.67", "O 75 (Ga3) 3.05 3.93 3.30 3.08 3.43 0.95", "O 86 (Ga3Zn) 3.07 1.16 -1.43 -1.41 -1.43 0.70", "O 110 (InGa2) 3.15 5.38 5.20 4.84 5.41 0.71", "O 91 (InGaZn2) 3.32 -1.95 -2.23 2.12 -2.30 0.99", "Ga 51 (4 O) 3.33 9.4 12.3 12.2 12.4 0.88", "O 135 (Ga3Zn) 3.33 -3.04 -4.26 -4.14 -4.39 0.35", "O 142 (InGa2Zn, was InGaZn) 3.44 5.73 -1.68 1.48 -1.90 0.88", "O 146 (In2GaZn) 3.47 -3.28 -3.39 -3.21 -3.52 0.74", "In 3 (6 O) 3.57 250 104 103 108 0.96", "Ga 31 (5 O) 3.69 16.7 14.2 14.3 14.6 0.34", "Ga 41 (5 O, was 4 O) 3.71 19.3 14.9 15.3 15.4 0.83", "In 2 (5 O) 3.73 138 183 179 192 0.71", "O 80 (In2GaZn) 3.77 -2.32 -2.73 -2.73 -2.75 0.50", "O 112 (Ga3) 3.78 5.09 5.23 4.90 5.46 0.91", "Ga 17 (6 O) 3.83 -11.0 -14.4 -14.5 -14.9 0.92", "O 93 (In2GaZn, was InGaZn) 3.90 3.92 -3.44 -3.30 -3.53 0.94", "In 7 (6 O) 3.93 108 97 96 102 0.41"]}, "run_times": ["r²SCAN ground state, with core levels and field gradients, in VASP, 2 runs (174 atoms): 744 to 881 s each on 16 vCPUs (AMD EPYC).", "LAK ground state, with core levels and field gradients, in VASP (174 atoms): 733 s on 16 vCPUs (Intel Xeon).", "HSE06 ground state, with core levels and field gradients, in VASP (174 atoms): 3,085 s on 16 vCPUs (AMD EPYC)."]}